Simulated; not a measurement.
{"formula": "Rh2FeIn", "space_group": "P4/mmm", "property": "magnetic moments under pressure", "method": {"name": "r²SCAN, from cells of slightly less and more volume with the shape and atoms relaxed, at 0 K", "program": "dft", "known_error": "In our tests of r²SCAN on three strongly magnetic metals, the net moment's fall with pressure was within 12% of the measured one in two of them, but three times too small in YFe₂, and in 29 crystals whose d ln m/d ln V was 1 or more, another meta-GGA found no magnetic order in half, and typically differed by a factor of two in the rest."}, "notes": ["The remaining notes are on the crystal's structure and ground state.", "r²SCAN puts the magnetic metals Cr, Fe and Co too low in energy beside many of their compounds, so one that has been made can seem unstable, most of all where that element is among its competing phases.", "r²SCAN can give a metal moments that are too large, or that the real one lacks, and can choose the wrong order."], "values": {"log_moment_slope_with_log_volume": 0.45, "hydrostatic_bulk_modulus_GPa": 187}, "structure": {"cell": {"a": 3.087, "c": 6.276}, "sites": [["Rh", "2g", 0, 0, 0.2276], ["Fe", "1c", 0.5, 0.5, 0], ["In", "1d", 0.5, 0.5, 0.5]], "relaxed_in": "r²SCAN", "starting_structure": "a calculated one from the Alexandria database"}, "ground_state": {"method": "r²SCAN", "program": "dft", "energy_above_hull_meV_per_atom": 8, "magnetic_order": "antiferromagnetic"}, "notes_on_the_results": {"notes": ["With 2% less and more volume (steps of 0.02 in ln V), and the shape and atoms relaxed, in the same magnetic order, the pressure changes by +3.93 and −3.56 GPa, which is a bulk modulus of 187 GPa. Each 1% of volume changes a by 0.27% and c by 0.45%.", "The integral of the spin density's size, which is 1.25 μB per atom, changes by −0.92% when squeezed and by +0.89% when stretched, so d ln m/d ln V is 0.45."]}, "run_times": {"this_property": ["r²SCAN relaxation in a fixed cell, 5 runs (8 atoms, 726 k-points, spin-polarised): from 10 s (2 steps) to 14 s (1 step) on 16 vCPUs (AMD EPYC), summing to 62 s."]}}